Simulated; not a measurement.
{"formula": "Hf3Ru2Ag", "space_group": "P4/mmm", "property": "Mössbauer parameters", "of": {"nucleus": "99Ru"}, "method": {"name": "r²SCAN", "program": "dft", "known_error": "In our tests its isomer shifts missed 11 measured ones by 0.06 mm/s on average, of a range of 1.9."}, "notes": ["The parameters are for atoms at rest. Velocities are for the γ ray of 89.4 keV. The coupling is eQVzz, for the excited level's tabulated quadrupole moment Q of +231 mb (Stone, IAEA, INDC(NDS)-0833, 2021).", "The isomer shift is against Ru metal, from the density at the nucleus by a straight line that is fitted to the measured shifts of 11 sites. Four of those are complex ions, which we calculated in salts of our own choice. We haven't compared this nucleus's calculated couplings with measured ones.", "Spin–orbit coupling is left out, which can move the gradients at and beside Hf. In our tests it moved some heavy elements' by next to nothing, and Bi's in Bi₂Se₃ by over half."], "structure": {"cell": {"a": 3.217, "c": 10.321}, "sites": [["Hf", "1a", 0, 0, 0], ["Hf", "2g", 0, 0, 0.3148], ["Ru", "2h", 0.5, 0.5, 0.1598], ["Ag", "1d", 0.5, 0.5, 0.5]], "relaxed_in": "r²SCAN", "starting_structure": "a calculated one from the Alexandria database"}, "values": {"sites": {"Ru": {"isomer_shift_mm_per_s": -0.03, "quadrupole_coupling_mm_per_s": -0.05, "Vzz_1e21_V_per_m2": -0.66, "asymmetry": 0, "Vzz_axis": "along c"}}}, "ground_state": {"method": "r²SCAN", "program": "dft", "energy_above_hull_meV_per_atom": 78, "magnetic_order": "none"}, "notes_on_the_results": {"notes": ["By Löwdin's projections, Ru's d orbitals hold 7.41 electrons, and dxy + dx²−y² − (dxz + dyz)/2 − dz² is −0.05, with z along the axis of Vzz. These counts move charge from anions to cations, so they compare only between sites with like neighbours, and to about 0.03 electron. A positive imbalance makes Vzz more positive, but uneven p orbitals, which aren't counted, often outweigh it."]}, "run_times": {"this_property": ["r²SCAN single point with electric field gradients (6 atoms, 3,888 k-points): 21 s on 16 vCPUs (AMD EPYC).", "r²SCAN single point with electric field gradients (6 atoms, 1,800 k-points): 35 s on 4 vCPUs (AMD EPYC).", "r²SCAN single point (6 atoms, 864 k-points): 21 s on 4 vCPUs (AMD EPYC).", "Together these used 9.3 vCPU-minutes."]}}